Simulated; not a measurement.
{"formula": "Tl2NbBr4F2", "space_group": "I4/mmm", "property": "effective masses", "method": {"name": "r²SCAN+rVV10 without spin–orbit coupling or phonons, as the bare bands' conductivity masses, averaged over each edge's carriers at 300 K", "program": "The DFT code and BoltzTraP2 26.3.1"}, "notes": ["A carrier's mass is the harmonic mean over directions.", "The distance to the next band is the least at one k-point, among the states within 0.1 eV of the edge.", "The masses are averaged over magnetic domains.", "Spin–orbit coupling on its heavy atoms can change the masses markedly.", "The moments are held in their order, which a real crystal may have lost at 300 K. Another order, even of nearly the same energy, can halve or double a heavy mass.", "The remaining notes are on the crystal's structure and ground state.", "Without a U, the gap in r²SCAN+rVV10 of a compound with moments on an open d shell can be several times too narrow.", "r²SCAN+rVV10 can choose the wrong magnetic order, or give one to a crystal that really has none."], "caution": "Some of these results are doubtful; see the notes after them.", "structure": {"cell": {"a": 7.561, "c": 8.427}, "sites": [["Tl", "4d", 0, 0.5, 0.25], ["Nb", "2a", 0, 0, 0], ["Br", "8h", 0.2455, 0.2455, 0], ["F", "4e", 0, 0, 0.224]], "relaxed_in": "r²SCAN+rVV10", "starting_structure": "a calculated one, made by putting other elements into a structure from the Materials Project or the Crystallography Open Database and relaxing it with the learned potential PET-OMat"}, "values": {"electron_mass_mₑ": 9.7, "electron_masses_by_direction_mₑ": {"in the ab plane": 9.7, "along c": 9.8}, "electron_density_of_states_mass_mₑ": 7.5, "effective_density_of_conduction_states_at_300_K_per_cm3": 5.1e+20, "distance_to_the_next_conduction_band_of_its_spin_eV": 0.0, "hole_mass_mₑ": 1.9, "hole_masses_by_direction_mₑ": {"in the ab plane": 2.3, "along c": 1.5}, "hole_density_of_states_mass_mₑ": 2.0, "effective_density_of_valence_states_at_300_K_per_cm3": 7e+19, "distance_to_the_next_valence_band_of_its_spin_eV": 1.47}, "ground_state": {"method": "r²SCAN+rVV10", "program": "dft", "energy_above_hull_meV_per_atom": 0, "magnetic_order": "antiferromagnetic"}, "notes_on_the_results": {"notes": ["HSE06 puts a band edge in another valley, so the masses may differ from these.", "The gap of these bands, 1.31 eV, is well under HSE06's, 2.36, so their edges may be other states than the real ones, or have other shapes.", "The magnetic cell is twice as large as the crystal's primitive cell. That folds the bands, so the next band can be the same one, brought from another wavevector.", "The remaining notes are on the crystal's structure and ground state.", "The crystal's relaxation began in space group C2/m with 9 atoms in the primitive cell, and ended within 0.03 Å of the higher symmetry of space group I4/mmm."], "on_the_method": {"known_error": "We have no test on magnets or on bands as narrow as its electrons', whose masses depend strongly on the functional, and whose real carriers often hop as small polarons."}}, "run_times": {"this_property": ["r²SCAN+rVV10 single point with band energies, 5 runs (18 atoms, 84 k-points, spin-polarised): from 17 s (bands at 39 k-points) to 95 s (bands at 320 k-points) on 16 vCPUs, summing to 4.8 min.", "BoltzTraP2, band interpolation and Boltzmann transport (18 atoms, 10 bands, 439 irreducible k-points): 4 s on 4 vCPUs (AMD EPYC).", "Together these used 76 vCPU-minutes."]}}